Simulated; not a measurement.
{"material": "amorphous Zn₇₆Sn₁₈Ga₆ oxide", "family": "amorphous oxide semiconductors", "design": {"base": "Zn", "second": "Ga", "second_percent": 6, "third": "Sn", "third_percent": 18, "fourth": null, "fourth_percent": 0}, "nominal_atomic_percent": {"Ga": 2.71, "O": 54.75, "Sn": 8.14, "Zn": 34.39}, "method": "One cell of this glass, which learned potentials quenched from the melt and DFT then relaxed. One cell's values scatter about the glass's. Springs kept the hot anions from pairing. So fast a quench leaves more disorder than a real glass has, and the composition may really crystallise or unmix. VASP then calculated the cells in r²SCAN+rVV10 at one k-point, without spin. A cell counts as relaxed if no force is over 0.15 eV/Å. A learned potential proposes how the ions follow a strain or a field, and directions in which it slides are pinned. That can leave one cell's modulus a fifth too high. The moduli are Voigt's averages, an upper bound. Neighbours are counted within 1.32 times the cation's usual distance to its three nearest anions, and their means are over the cations. The mean bond length averages each kind of bond's median. The formation energy is from the elements' crystals and molecules, whose runs had their own cutoff and k-meshes, with no correction. The electrons' responses are plain r²SCAN's. ε∞ is from our DFT code, by perturbation theory on a 3×3×3 mesh, with the cells as VASP had relaxed them. The ions' part of κ is VASP's, with Born charges from a finite field at one k-point. The spectrum is VASP's, of independent electrons on a 3×3×3 mesh, with the empty bands raised by HSE06's shift. Tauc's line is fitted where α is 30,000 to 200,000 per cm, and no gap is given where it ends well below the cells' lowest transitions. The index is at 633 nm, from our DFT code's ε∞, with that spectrum's dispersion.", "check_against_measurements": {"summary": "Against measurements on dense films and bulk glasses of oxides and oxynitrides, this method's mean error, and its root-mean-square error in a change, were: density 1% low and 5% (45 cases); Young's modulus 18% low and 21% (29 cases); index 1% high and 3% (34 cases); dielectric constant κ 3% low and 37% (76 cases); Tauc gap 13% low and 23% (31 cases, and 1 with no value). Over amorphous materials of all sorts, they were 1% high and 2% for 50 bond lengths, and 1% high and 13% for 53 coordination numbers. No formation energy or thermal conductivity was compared. Those cases had ε∞ from VASP's finite field at one k-point, so the index and κ with our DFT code's ε∞ haven't been compared with measurements.", "properties": {"density": {"bar": "met", "least_change_taken_as_resolved": "12%"}, "Young's modulus": {"bar": "missed, with an error in a change of 21% (23% among films), against a bar of 11% and 64% for predicting no change", "least_change_taken_as_resolved": "26%"}, "refractive index": {"bar": "missed, with an error in a change of 4.1% among films, against a bar of 3.5% and 19% for predicting no change", "least_change_taken_as_resolved": "7%"}, "dielectric constant κ": {"bar": "missed, with an error in a change of 37% (45% among films), against a bar of 15% and 90% for predicting no change", "least_change_taken_as_resolved": "57%"}, "mean bond length": {"bar": "missed, with an error in a change of 2.7% among films, against a bar of 2% and 22% for predicting no change", "least_change_taken_as_resolved": "4%"}, "mean coordination number": {"bar": "missed, with an error in a change of 13% (15% among films), against a bar of 10% and 69% for predicting no change", "least_change_taken_as_resolved": "17%"}}}, "atoms_in_the_cell": {"Ga": 2, "O": 53, "Sn": 8, "Zn": 34}, "density_g_per_cm3": 5.638, "youngs_modulus_gpa": 91.056, "mean_coordination": 4.409, "mean_bond_length_angstrom": 1.996, "formation_energy_ev_per_atom": -1.607, "static_dielectric_constant": 13.588, "refractive_index": 2.095, "bulk_modulus_gpa": 99.646, "shear_modulus_gpa": 33.782, "electronic_dielectric_constant": 4.125, "hse06_gap_between_levels_at_gamma_ev": 2.458, "failures": [], "structure_from_the_learned_potential": {"cubic_cell_side_angstrom": 10.721, "positions_angstrom": {"Ga": [[8.184, 6.812, 6.171], [3.918, 8.759, 1.557]], "O": [[6.338, 4.922, 7.906], [8.717, 8.348, 5.317], [6.651, 6.222, 5.319], [1.904, 1.659, 10.637], [3.26, 7.023, 1.555], [0.343, 0.032, 5.529], [1.015, 8.545, 0.867], [6.779, 3.639, 1.453], [9.434, 2.074, 10.657], [1.822, 5.008, 3.796], [10.467, 2.703, 5.26], [3.533, 4.245, 9.099], [3.57, 1.6, 7.52], [9.61, 3.638, 2.394], [3.215, 9.998, 5.726], [0.088, 0.456, 2.604], [5.662, 8.732, 2.079], [10.329, 7.709, 9.381], [9.067, 5.946, 7.624], [6.184, 2.221, 6.64], [1.999, 4.665, 1.075], [7.814, 7.785, 10.517], [5.64, 2.597, 9.428], [2.84, 9.977, 2.464], [0.848, 7.651, 6.678], [7.145, 0.461, 0.197], [0.792, 1.62, 7.626], [2.575, 1.906, 4.478], [5.407, 0.353, 4.738], [4.177, 4.489, 6.237], [8.174, 4.828, 10.174], [0.813, 7.989, 4.02], [8.811, 10.654, 7.917], [7.469, 1.076, 2.832], [8.44, 0.562, 5.19], [2.299, 9.758, 8.465], [7.069, 7.644, 7.575], [5.639, 10.178, 8.154], [9.074, 2.92, 7.528], [7.43, 3.578, 4.686], [2.045, 6.683, 9.453], [10.129, 10.131, 10.522], [10.274, 6.33, 1.22], [4.646, 4.273, 3.331], [7.454, 6.222, 2.482], [9.066, 8.896, 2.394], [4.036, 9.732, 10.686], [4.084, 7.444, 7.678], [9.568, 5.841, 4.706], [5.674, 6.151, 10.268], [1.136, 5.145, 6.636], [0.404, 4.381, 9.114], [4.653, 1.138, 2.02]], "Sn": [[9.731, 1.17, 6.619], [0.794, 6.275, 5.004], [4.709, 3.272, 7.758], [9.604, 8.269, 0.557], [0.365, 6.255, 8.222], [1.478, 6.617, 0.624], [6.845, 1.652, 4.753], [7.463, 6.354, 9.057]], "Zn": [[8.681, 0.435, 9.752], [8.587, 7.406, 3.552], [3.69, 0.286, 3.878], [10.515, 8.959, 5.497], [6.227, 10.562, 1.809], [2.233, 0.967, 8.827], [7.484, 3.764, 6.823], [8.578, 5.022, 1.398], [9.303, 3.914, 4.305], [3.393, 5.375, 2.489], [5.876, 0.748, 9.548], [6.177, 4.156, 10.394], [9.389, 3.517, 9.394], [0.865, 9.221, 9.509], [8.037, 2.161, 1.282], [4.776, 0.213, 6.587], [0.164, 1.041, 0.731], [7.39, 9.486, 7.577], [2.109, 0.828, 6.202], [0.604, 4.289, 2.342], [3.22, 0.605, 0.875], [3.946, 6.121, 9.167], [1.01, 9.361, 2.692], [5.224, 2.861, 2.151], [3.264, 3.678, 4.8], [6.435, 7.249, 1.128], [8.99, 10.626, 3.315], [1.998, 3.639, 10.054], [0.708, 1.545, 4.038], [2.613, 8.565, 6.813], [4.197, 9.024, 8.907], [6.429, 5.103, 3.767], [0.453, 3.461, 7.122], [5.23, 6.21, 6.615]]}}, "structure_relaxed_by_dft": {"cubic_cell_side_angstrom": 10.701, "positions_angstrom": {"Ga": [[8.173, 6.794, 6.158], [3.911, 8.741, 1.551]], "O": [[6.326, 4.908, 7.895], [8.682, 8.363, 5.324], [6.637, 6.212, 5.297], [1.9, 1.653, 10.619], [3.253, 7.001, 1.537], [0.345, 0.041, 5.498], [1.011, 8.526, 0.863], [6.773, 3.644, 1.464], [9.416, 2.08, 10.626], [1.821, 5.001, 3.789], [10.457, 2.708, 5.248], [3.534, 4.23, 9.091], [3.564, 1.591, 7.514], [9.586, 3.614, 2.39], [3.209, 9.98, 5.705], [0.085, 0.47, 2.592], [5.653, 8.705, 2.109], [10.3, 7.688, 9.369], [9.056, 5.928, 7.616], [6.162, 2.209, 6.627], [1.993, 4.65, 1.074], [7.794, 7.767, 10.51], [5.635, 2.576, 9.421], [2.827, 9.961, 2.453], [0.833, 7.646, 6.669], [7.144, 0.449, 0.2], [0.792, 1.622, 7.616], [2.584, 1.9, 4.464], [5.423, 0.312, 4.729], [4.162, 4.48, 6.234], [8.154, 4.824, 10.157], [0.809, 7.975, 4.011], [8.823, 10.614, 7.894], [7.455, 1.083, 2.829], [8.42, 0.571, 5.189], [2.297, 9.73, 8.448], [7.052, 7.625, 7.562], [5.647, 10.149, 8.13], [9.05, 2.912, 7.506], [7.412, 3.576, 4.689], [2.041, 6.674, 9.428], [10.108, 10.113, 10.501], [10.25, 6.316, 1.236], [4.639, 4.268, 3.334], [7.443, 6.217, 2.475], [9.046, 8.895, 2.397], [4.057, 9.723, 10.658], [4.069, 7.426, 7.647], [9.534, 5.845, 4.71], [5.655, 6.145, 10.249], [1.144, 5.141, 6.622], [0.404, 4.381, 9.105], [4.65, 1.123, 2.024]], "Sn": [[9.721, 1.169, 6.605], [0.788, 6.261, 4.993], [4.708, 3.26, 7.75], [9.581, 8.262, 0.561], [0.367, 6.245, 8.204], [1.469, 6.598, 0.617], [6.822, 1.65, 4.738], [7.445, 6.347, 9.046]], "Zn": [[8.665, 0.445, 9.716], [8.535, 7.417, 3.555], [3.701, 0.269, 3.872], [10.494, 8.95, 5.49], [6.237, 10.523, 1.811], [2.227, 0.955, 8.813], [7.472, 3.766, 6.792], [8.561, 5.013, 1.398], [9.282, 3.914, 4.301], [3.392, 5.348, 2.463], [5.844, 0.72, 9.553], [6.154, 4.141, 10.386], [9.361, 3.52, 9.366], [0.857, 9.206, 9.486], [8.029, 2.159, 1.279], [4.776, 0.216, 6.574], [0.155, 1.046, 0.724], [7.391, 9.468, 7.508], [2.106, 0.832, 6.19], [0.591, 4.29, 2.338], [3.21, 0.613, 0.882], [3.935, 6.11, 9.144], [0.993, 9.355, 2.688], [5.229, 2.844, 2.166], [3.247, 3.68, 4.789], [6.402, 7.227, 1.128], [8.981, 10.617, 3.334], [1.996, 3.614, 10.032], [0.72, 1.563, 4.013], [2.604, 8.544, 6.787], [4.2, 9.001, 8.879], [6.421, 5.092, 3.747], [0.456, 3.463, 7.109], [5.222, 6.195, 6.597]]}}, "run_times": ["r²SCAN response to a field in our DFT code, 4 runs (97 to 102 atoms): 27 to 32 s each on one H100."]}